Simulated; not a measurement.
{"material": "amorphous Ge₀.₇Sm₀.₃O₁.₈₅ on GaN", "family": "amorphous insulators on GaN and silicon carbide", "design": {"channel": "GaN", "host": "Ge", "guest": "Sm", "share": 0.3, "nitrogen": 0}, "what": "one periodic stack of amorphous Ge₀.₇Sm₀.₃O₁.₈₅ and GaN(0001), with two interfaces", "formula": "Ga120Sm12Ge28H18N120O83", "method": "Quenched from the melt with the learned potential PET-MAD, and partly relaxed in r²SCAN (our DFT code) with the channel's inner planes held. The barriers use this stack's line-up, HSE06 edges for the channel, and dielectric-dependent PBE0 edges for the vibrating glass. The channel is two mirrored halves, whose backs are capped with hydrogen and face each other across a gap.", "check_against_measurements": {"summary": "Barriers for holes were compared with 18 photoemission values from three groups, mostly of simple oxides on GaN. A change of insulator within one group's values was 0.63 eV off, against 1.03 eV for predicting no change, but among the metal oxides alone it was hardly better than predicting no change. Barriers for electrons failed the same check (1.6 eV off, no better than no change), and oxynitrides, the interface's own dipole and the other properties are unchecked.", "properties": {"barrier for holes": {"bar": "missed, with an error in a change of 0.63 eV, where 0.5 was allowed and predicting no change gives 1.03", "least_change_taken_as_resolved": "0.65 eV"}}, "failed": {"barrier for electrons": "an error in a change of 1.63 eV, against a bar of 0.50 and 1.60 for predicting no change"}}, "known_limit": "Against 12 measured cases on GaN and SiC, ten of this method's conduction edges were within about 0.8 eV, as often high as low. MgO's was about 3 eV too low, and that of an oxide of Al and Ti 1.5 eV too high. So a change in the barrier for electrons between insulators was no better than predicting none. Where our DFT code holds a lanthanide's 4f shell in the core, it uses pslibrary's PAW files with an added f projector. That projector was set by agreement with VASP, so a repeat in VASP isn't wholly independent.", "caveats": ["The learned potential treated Sm as Y. DFT has Sm with its 4f shell in the core, so the edges leave out any 4f levels.", "By our own rule, a cell is partly crystallised if its cations' strongest Bragg peak is over half a perfect crystal's. Glassy ones have 0.15 to 0.4 of it, and some lie between.", "The hybrid's gaps of these glasses can miss those of real films by about 2 eV either way. Silica's is 9.9 eV against a measured 8.9 (Afanas'ev and Stesmans, 2000), and MgO's barriers on GaN are 2.3 eV for holes and 0.1 for electrons, against a measured 1.2 and 2.8 (Supardan and colleagues, 2019)."], "quench_ps": 13.8, "partly_crystallised": false, "strongest_bragg_peak_of_the_cations": 0.204, "barriers_ev": {"electrons": 0.95, "holes": 1.787}, "r2scan_gap_at_one_k_point_ev": 2.076, "largest_force_left_ev_angstrom": 0.331, "structure_from_learned_potential": {"lattice_angstrom": [[9.567, 5.524, 0.0], [-9.567, 5.524, 0.0], [0.0, 0.0, 46.594]], "sites_fractional": [["Ga", 0.0029, 0.5033, 0.6057], ["Ga", 0.1642, 0.8344, 0.6017], ["Ga", 0.9946, 0.9986, 0.6008], ["Ga", 0.1669, 0.3306, 0.6019], ["Ga", 0.3346, 0.671, 0.6035], ["Ga", 0.3343, 0.1689, 0.601], ["Ga", 0.5036, 0.5039, 0.6008], ["Ga", 0.663, 0.8347, 0.6028], ["Ga", 0.5006, 0.0013, 0.6012], ["Ga", 0.6641, 0.3282, 0.6017], ["Ga", 0.8308, 0.6646, 0.6002], ["Ga", 0.8278, 0.1647, 0.5989], ["N", 0.1657, 0.6678, 0.5893], ["N", 0.3322, 0.0004, 0.5887], ["N", 0.1648, 0.1642, 0.5879], ["N", 0.3322, 0.5008, 0.5895], ["N", 0.4973, 0.8343, 0.5877], ["N", 0.5008, 0.3342, 0.5878], ["N", 0.6681, 0.6706, 0.5876], ["N", 0.8301, 0.9978, 0.5872], ["N", 0.6627, 0.1651, 0.5862], ["N", 0.8335, 0.4972, 0.5891], ["N", 0.9984, 0.8335, 0.5876], ["N", 0.0013, 0.3356, 0.5897], ["Ga", 0.1664, 0.6664, 0.5472], ["Ga", 0.3333, 0.9998, 0.5465], ["Ga", 0.1664, 0.1662, 0.5462], ["Ga", 0.3332, 0.5007, 0.5469], ["Ga", 0.4997, 0.8333, 0.5465], ["Ga", 0.5006, 0.3335, 0.5462], ["Ga", 0.6671, 0.6679, 0.5462], ["Ga", 0.8324, 0.9987, 0.546], ["Ga", 0.6656, 0.1663, 0.5454], ["Ga", 0.8339, 0.4992, 0.547], ["Ga", 0.0001, 0.8334, 0.5461], ["Ga", 0.0006, 0.3347, 0.547], ["N", 0.0, 0.5, 0.5327], ["N", 0.1667, 0.8333, 0.5327], ["N", 0.0, 0.0, 0.5327], ["N", 0.1667, 0.3333, 0.5327], ["N", 0.3333, 0.6667, 0.5327], ["N", 0.3333, 0.1667, 0.5327], ["N", 0.5, 0.5, 0.5327], ["N", 0.6667, 0.8333, 0.5327], ["N", 0.5, 0.0, 0.5327], ["N", 0.6667, 0.3333, 0.5327], ["N", 0.8333, 0.6667, 0.5327], ["N", 0.8333, 0.1667, 0.5327], ["Ga", 0.0, 0.5, 0.4907], ["Ga", 0.1667, 0.8333, 0.4907], ["Ga", 0.0, 0.0, 0.4907], ["Ga", 0.1667, 0.3333, 0.4907], ["Ga", 0.3333, 0.6667, 0.4907], ["Ga", 0.3333, 0.1667, 0.4907], ["Ga", 0.5, 0.5, 0.4907], ["Ga", 0.6667, 0.8333, 0.4907], ["Ga", 0.5, 0.0, 0.4907], ["Ga", 0.6667, 0.3333, 0.4907], ["Ga", 0.8333, 0.6667, 0.4907], ["Ga", 0.8333, 0.1667, 0.4907], ["N", 0.1667, 0.6667, 0.477], ["N", 0.3333, 1.0, 0.477], ["N", 0.1667, 0.1667, 0.477], ["N", 0.3333, 0.5, 0.477], ["N", 0.5, 0.8333, 0.477], ["N", 0.5, 0.3333, 0.477], ["N", 0.6667, 0.6667, 0.477], ["N", 0.8333, 1.0, 0.477], ["N", 0.6667, 0.1667, 0.477], ["N", 0.8333, 0.5, 0.477], ["N", 0.0, 0.8333, 0.477], ["N", 1.0, 0.3333, 0.477], ["Ga", 0.1667, 0.6667, 0.4349], ["Ga", 0.3333, 1.0, 0.4349], ["Ga", 0.1667, 0.1667, 0.4349], ["Ga", 0.3333, 0.5, 0.4349], ["Ga", 0.5, 0.8333, 0.4349], ["Ga", 0.5, 0.3333, 0.4349], ["Ga", 0.6667, 0.6667, 0.4349], ["Ga", 0.8333, 1.0, 0.4349], ["Ga", 0.6667, 0.1667, 0.4349], ["Ga", 0.8333, 0.5, 0.4349], ["Ga", 0.0, 0.8333, 0.4349], ["Ga", 1.0, 0.3333, 0.4349], ["N", 0.0, 0.5, 0.4212], ["N", 0.1667, 0.8333, 0.4212], ["N", 0.0, 0.0, 0.4212], ["N", 0.1667, 0.3333, 0.4212], ["N", 0.3333, 0.6667, 0.4212], ["N", 0.3333, 0.1667, 0.4212], ["N", 0.5, 0.5, 0.4212], ["N", 0.6667, 0.8333, 0.4212], ["N", 0.5, 0.0, 0.4212], ["N", 0.6667, 0.3333, 0.4212], ["N", 0.8333, 0.6667, 0.4212], ["N", 0.8333, 0.1667, 0.4212], ["Ga", 0.0, 0.5, 0.3792], ["Ga", 0.1667, 0.8333, 0.3792], ["Ga", 0.0, 0.0, 0.3792], ["Ga", 0.1667, 0.3333, 0.3792], ["Ga", 0.3333, 0.6667, 0.3792], ["Ga", 0.3333, 0.1667, 0.3792], ["Ga", 0.5, 0.5, 0.3792], ["Ga", 0.6667, 0.8333, 0.3792], ["Ga", 0.5, 0.0, 0.3792], ["Ga", 0.6667, 0.3333, 0.3792], ["Ga", 0.8333, 0.6667, 0.3792], ["Ga", 0.8333, 0.1667, 0.3792], ["N", 0.1667, 0.6667, 0.3655], ["N", 0.3333, 1.0, 0.3655], ["N", 0.1667, 0.1667, 0.3655], ["N", 0.3333, 0.5, 0.3655], ["N", 0.5, 0.8333, 0.3655], ["N", 0.5, 0.3333, 0.3655], ["N", 0.6667, 0.6667, 0.3655], ["N", 0.8333, 1.0, 0.3655], ["N", 0.6667, 0.1667, 0.3655], ["N", 0.8333, 0.5, 0.3655], ["N", 0.0, 0.8333, 0.3655], ["N", 1.0, 0.3333, 0.3655], ["H", 0.3333, 1.0, 0.3436], ["H", 0.1667, 0.1667, 0.3436], ["H", 0.3333, 0.5, 0.3436], ["H", 0.5, 0.8333, 0.3436], ["H", 0.6667, 0.6667, 0.3436], ["H", 0.6667, 0.1667, 0.3436], ["H", 0.8333, 0.5, 0.3436], ["H", 0.0, 0.8333, 0.3436], ["H", 1.0, 0.3333, 0.3436], ["Ga", 0.0039, 0.503, 0.9993], ["Ga", 0.1678, 0.8361, 0.9999], ["Ga", 0.9969, 0.0008, 0.0016], ["Ga", 0.165, 0.3361, 0.001], ["Ga", 0.3349, 0.6702, 0.9999], ["Ga", 0.332, 0.1687, 0.9995], ["Ga", 0.5003, 0.5014, 0.9992], ["Ga", 0.6717, 0.8338, 0.9997], ["Ga", 0.5036, 0.0042, 0.0043], ["Ga", 0.6673, 0.3351, 0.001], ["Ga", 0.835, 0.6654, 0.998], ["Ga", 0.8319, 0.1663, 0.0026], ["N", 0.169, 0.6711, 0.0141], ["N", 0.3341, 0.0039, 0.0143], ["N", 0.1649, 0.1686, 0.014], ["N", 0.3326, 0.5025, 0.0132], ["N", 0.5054, 0.8352, 0.0141], ["N", 0.4987, 0.3344, 0.0134], ["N", 0.6686, 0.6642, 0.0134], ["N", 0.8331, 0.0002, 0.0151], ["N", 0.6674, 0.17, 0.016], ["N", 0.8363, 0.5006, 0.0135], ["N", 0.0002, 0.8347, 0.0129], ["N", 0.9992, 0.3343, 0.0143], ["Ga", 0.167, 0.6673, 0.0556], ["Ga", 0.3327, 0.0006, 0.056], ["Ga", 0.1666, 0.167, 0.0558], ["Ga", 0.3336, 0.5006, 0.0554], ["Ga", 0.5011, 0.8329, 0.0559], ["Ga", 0.4997, 0.3334, 0.0553], ["Ga", 0.6674, 0.6659, 0.0552], ["Ga", 0.833, 0.9995, 0.0564], ["Ga", 0.6671, 0.1677, 0.0569], ["Ga", 0.8342, 0.5004, 0.0553], ["Ga", 0.9998, 0.8328, 0.0552], ["Ga", 0.0001, 0.334, 0.0559], ["N", 0.0, 0.5, 0.0695], ["N", 0.1667, 0.8333, 0.0695], ["N", 0.0, 0.0, 0.0695], ["N", 0.1667, 0.3333, 0.0695], ["N", 0.3333, 0.6667, 0.0695], ["N", 0.3333, 0.1667, 0.0695], ["N", 0.5, 0.5, 0.0695], ["N", 0.6667, 0.8333, 0.0695], ["N", 0.5, 0.0, 0.0695], ["N", 0.6667, 0.3333, 0.0695], ["N", 0.8333, 0.6667, 0.0695], ["N", 0.8333, 0.1667, 0.0695], ["Ga", 0.0, 0.5, 0.1115], ["Ga", 0.1667, 0.8333, 0.1115], ["Ga", 0.0, 0.0, 0.1115], ["Ga", 0.1667, 0.3333, 0.1115], ["Ga", 0.3333, 0.6667, 0.1115], ["Ga", 0.3333, 0.1667, 0.1115], ["Ga", 0.5, 0.5, 0.1115], ["Ga", 0.6667, 0.8333, 0.1115], ["Ga", 0.5, 0.0, 0.1115], ["Ga", 0.6667, 0.3333, 0.1115], ["Ga", 0.8333, 0.6667, 0.1115], ["Ga", 0.8333, 0.1667, 0.1115], ["N", 0.1667, 0.6667, 0.1252], ["N", 0.3333, 1.0, 0.1252], ["N", 0.1667, 0.1667, 0.1252], ["N", 0.3333, 0.5, 0.1252], ["N", 0.5, 0.8333, 0.1252], ["N", 0.5, 0.3333, 0.1252], ["N", 0.6667, 0.6667, 0.1252], ["N", 0.8333, 1.0, 0.1252], ["N", 0.6667, 0.1667, 0.1252], ["N", 0.8333, 0.5, 0.1252], ["N", 0.0, 0.8333, 0.1252], ["N", 1.0, 0.3333, 0.1252], ["Ga", 0.1667, 0.6667, 0.1672], ["Ga", 0.3333, 1.0, 0.1672], ["Ga", 0.1667, 0.1667, 0.1672], ["Ga", 0.3333, 0.5, 0.1672], ["Ga", 0.5, 0.8333, 0.1672], ["Ga", 0.5, 0.3333, 0.1672], ["Ga", 0.6667, 0.6667, 0.1672], ["Ga", 0.8333, 1.0, 0.1672], ["Ga", 0.6667, 0.1667, 0.1672], ["Ga", 0.8333, 0.5, 0.1672], ["Ga", 0.0, 0.8333, 0.1672], ["Ga", 1.0, 0.3333, 0.1672], ["N", 0.0, 0.5, 0.181], ["N", 0.1667, 0.8333, 0.181], ["N", 0.0, 0.0, 0.181], ["N", 0.1667, 0.3333, 0.181], ["N", 0.3333, 0.6667, 0.181], ["N", 0.3333, 0.1667, 0.181], ["N", 0.5, 0.5, 0.181], ["N", 0.6667, 0.8333, 0.181], ["N", 0.5, 0.0, 0.181], ["N", 0.6667, 0.3333, 0.181], ["N", 0.8333, 0.6667, 0.181], ["N", 0.8333, 0.1667, 0.181], ["Ga", 0.0, 0.5, 0.223], ["Ga", 0.1667, 0.8333, 0.223], ["Ga", 0.0, 0.0, 0.223], ["Ga", 0.1667, 0.3333, 0.223], ["Ga", 0.3333, 0.6667, 0.223], ["Ga", 0.3333, 0.1667, 0.223], ["Ga", 0.5, 0.5, 0.223], ["Ga", 0.6667, 0.8333, 0.223], ["Ga", 0.5, 0.0, 0.223], ["Ga", 0.6667, 0.3333, 0.223], ["Ga", 0.8333, 0.6667, 0.223], ["Ga", 0.8333, 0.1667, 0.223], ["N", 0.1667, 0.6667, 0.2367], ["N", 0.3333, 1.0, 0.2367], ["N", 0.1667, 0.1667, 0.2367], ["N", 0.3333, 0.5, 0.2367], ["N", 0.5, 0.8333, 0.2367], ["N", 0.5, 0.3333, 0.2367], ["N", 0.6667, 0.6667, 0.2367], ["N", 0.8333, 1.0, 0.2367], ["N", 0.6667, 0.1667, 0.2367], ["N", 0.8333, 0.5, 0.2367], ["N", 0.0, 0.8333, 0.2367], ["N", 1.0, 0.3333, 0.2367], ["H", 0.3333, 1.0, 0.2586], ["H", 0.1667, 0.1667, 0.2586], ["H", 0.3333, 0.5, 0.2586], ["H", 0.5, 0.8333, 0.2586], ["H", 0.6667, 0.6667, 0.2586], ["H", 0.6667, 0.1667, 0.2586], ["H", 0.8333, 0.5, 0.2586], ["H", 0.0, 0.8333, 0.2586], ["H", 1.0, 0.3333, 0.2586], ["O", 0.8556, 0.6709, 0.6399], ["O", 0.3807, 0.3881, 0.6858], ["O", 0.4756, 0.4963, 0.9609], ["O", 0.9828, 0.8147, 0.7813], ["O", 0.8005, 0.1419, 0.964], ["O", 0.3729, 0.8395, 0.686], ["Ge", 0.5161, 0.5483, 0.6723], ["O", 0.146, 0.3153, 0.9597], ["O", 0.0869, 0.5244, 0.8686], ["O", 0.4191, 0.3808, 0.9035], ["Ge", 0.7321, 0.9654, 0.798], ["O", 0.8938, 0.5666, 0.8376], ["Ge", 0.5819, 0.1269, 0.8238], ["O", 0.3404, 0.1757, 0.6409], ["O", 0.3062, 0.4577, 0.8417], ["Ge", 0.2392, 0.5766, 0.8486], ["Ge", 0.2692, 0.2531, 0.6634], ["O", 0.5055, 0.0107, 0.6416], ["Ge", 0.3524, 0.8586, 0.9503], ["Ge", 0.6738, 0.1695, 0.9488], ["Ge", 0.8568, 0.6577, 0.9253], ["O", 0.1198, 0.3795, 0.6929], ["O", 0.3979, 0.0479, 0.8245], ["O", 0.5095, 0.0295, 0.7382], ["O", 0.2128, 0.6418, 0.8178], ["O", 0.0165, 0.5188, 0.6453], ["O", 0.022, 0.3864, 0.7484], ["O", 0.5586, 0.5868, 0.7456], ["O", 0.853, 0.0319, 0.8268], ["Ge", 0.7063, 0.6647, 0.723], ["O", 0.9506, 0.3205, 0.9158], ["O", 0.8837, 0.6465, 0.9613], ["O", 0.5322, 0.4954, 0.6387], ["O", 0.9644, 0.5299, 0.7056], ["O", 0.6255, 0.8088, 0.6408], ["O", 0.2418, 0.3362, 0.7436], ["Sm", 0.5699, 0.299, 0.8929], ["O", 0.7291, 0.2931, 0.7386], ["Ge", 0.1565, 0.165, 0.9457], ["Ge", 0.8977, 0.4382, 0.7371], ["O", 0.7866, 0.0011, 0.9121], ["O", 0.24, 0.6813, 0.7287], ["O", 0.7166, 0.8185, 0.9626], ["Ge", 0.2924, 0.411, 0.8045], ["O", 0.1584, 0.292, 0.6418], ["Sm", 0.0475, 0.9616, 0.7245], ["O", 0.5103, 0.8151, 0.7488], ["O", 0.1442, 0.8106, 0.8555], ["O", 0.8161, 0.6134, 0.7393], ["Ge", 0.8633, 0.6425, 0.7758], ["Ge", 0.5244, 0.6913, 0.7684], ["O", 0.6941, 0.2923, 0.8089], ["Ge", 0.3336, 0.8667, 0.7355], ["Sm", 0.8345, 0.1665, 0.885], ["Ge", 0.668, 0.1482, 0.6609], ["O", 0.3849, 0.3314, 0.7926], ["O", 0.6591, 0.3084, 0.9621], ["Ge", 0.378, 0.681, 0.9069], ["O", 0.6518, 0.7795, 0.7952], ["Ge", 0.9824, 0.8346, 0.6541], ["O", 0.5375, 0.179, 0.6879], ["O", 0.1717, 0.1109, 0.6864], ["Ge", 0.836, 0.922, 0.9368], ["Sm", 0.8262, 0.4786, 0.6681], ["O", 0.1954, 0.0771, 0.764], ["Ge", 0.0181, 0.6396, 0.8652], ["Sm", 0.3218, 0.0018, 0.6727], ["Sm", 0.1891, 0.9482, 0.8025], ["Sm", 0.9561, 0.179, 0.669], ["Ge", 0.3233, 0.2492, 0.7585], ["O", 0.3711, 0.8401, 0.9131], ["O", 0.3569, 0.566, 0.7834], ["O", 0.7899, 0.8449, 0.7241], ["O", 0.1481, 0.8581, 0.6416], ["O", 0.6698, 0.5707, 0.6905], ["O", 0.2045, 0.8587, 0.9608], ["O", 0.979, 0.8098, 0.6901], ["O", 0.8879, 0.8231, 0.9161], ["O", 0.4815, 0.674, 0.6866], ["O", 0.3394, 0.6918, 0.6426], ["Ge", 0.5562, 0.1973, 0.7253], ["O", 0.3624, 0.1246, 0.8839], ["O", 0.9439, 0.5363, 0.7708], ["O", 0.6563, 0.174, 0.9126], ["O", 0.373, 0.7129, 0.8692], ["O", 0.0679, 0.5175, 0.9626], ["O", 0.6509, 0.9899, 0.6822], ["O", 0.9487, 0.6161, 0.9002], ["O", 0.0379, 0.2321, 0.8606], ["O", 0.6795, 0.3032, 0.6404], ["O", 0.5938, 0.9909, 0.8076], ["O", 0.267, 0.8428, 0.7717], ["Sm", 0.1762, 0.6111, 0.7733], ["O", 0.4684, 0.2784, 0.7387], ["Ge", 0.0894, 0.4192, 0.9369], ["O", 0.6806, 0.5275, 0.917], ["Ge", 0.7211, 0.4496, 0.8258], ["O", 0.6195, 0.1275, 0.8605], ["O", 0.1524, 0.1028, 0.8304], ["O", 0.7153, 0.5506, 0.7971], ["O", 0.5324, 0.6802, 0.9125], ["O", 0.9677, 0.9768, 0.6409], ["Ge", 0.0871, 0.3011, 0.7266], ["Ge", 0.5206, 0.524, 0.9255], ["Ge", 0.5041, 0.8249, 0.6637], ["O", 0.2406, 0.5157, 0.9152], ["O", 0.9642, 0.1256, 0.7174], ["O", 0.7971, 0.1325, 0.6371], ["O", 0.1163, 0.1518, 0.9106], ["O", 0.9945, 0.0232, 0.9607], ["O", 0.5068, 0.0142, 0.9628], ["Ge", 0.0318, 0.1612, 0.8269], ["O", 0.8185, 0.0565, 0.7683], ["O", 0.8155, 0.2659, 0.6828], ["Sm", 0.3652, 0.948, 0.8687], ["O", 0.1088, 0.3023, 0.8007], ["Sm", 0.2462, 0.2361, 0.8746], ["Sm", 0.1906, 0.6045, 0.6823], ["Sm", 0.7032, 0.9899, 0.729], ["O", 0.2997, 0.167, 0.9605], ["O", 0.2469, 0.9445, 0.7175], ["O", 0.3687, 0.717, 0.9613], ["O", 0.6019, 0.4028, 0.8527]]}, "structure_after_r2scan": {"lattice_angstrom": [[9.567, 5.524, 0.0], [-9.567, 5.524, 0.0], [0.0, 0.0, 46.594]], "sites_fractional": [["Ga", 0.0021, 0.5036, 0.6055], ["Ga", 0.1635, 0.8343, 0.6016], ["Ga", 0.9942, 0.9978, 0.6001], ["Ga", 0.165, 0.331, 0.6016], ["Ga", 0.3353, 0.673, 0.6035], ["Ga", 0.3339, 0.17, 0.6008], ["Ga", 0.5036, 0.5043, 0.6007], ["Ga", 0.663, 0.8349, 0.6035], ["Ga", 0.5008, 0.0008, 0.602], ["Ga", 0.6636, 0.3274, 0.602], ["Ga", 0.83, 0.6652, 0.6001], ["Ga", 0.8275, 0.1645, 0.5994], ["N", 0.1659, 0.6682, 0.5892], ["N", 0.3329, 0.001, 0.589], ["N", 0.1641, 0.1645, 0.5878], ["N", 0.3321, 0.5016, 0.5896], ["N", 0.4985, 0.8354, 0.5878], ["N", 0.5013, 0.335, 0.5878], ["N", 0.6677, 0.6716, 0.5876], ["N", 0.8296, 0.998, 0.5873], ["N", 0.662, 0.1645, 0.5865], ["N", 0.8324, 0.4972, 0.5893], ["N", 0.998, 0.8329, 0.5872], ["N", 0.9996, 0.3356, 0.5895], ["Ga", 0.1664, 0.6664, 0.5472], ["Ga", 0.3337, 0.9999, 0.5467], ["Ga", 0.1663, 0.1664, 0.5461], ["Ga", 0.3332, 0.5009, 0.547], ["Ga", 0.5001, 0.8337, 0.5466], ["Ga", 0.5009, 0.3337, 0.5463], ["Ga", 0.6672, 0.6683, 0.5463], ["Ga", 0.832, 0.9987, 0.5461], ["Ga", 0.6654, 0.1662, 0.5456], ["Ga", 0.8337, 0.4991, 0.5471], ["Ga", 0.9999, 0.8333, 0.5459], ["Ga", 0.0002, 0.3346, 0.547], ["N", 0.0, 0.5, 0.5327], ["N", 0.1667, 0.8333, 0.5327], ["N", 0.0, 0.0, 0.5327], ["N", 0.1667, 0.3333, 0.5327], ["N", 0.3333, 0.6667, 0.5327], ["N", 0.3333, 0.1667, 0.5327], ["N", 0.5, 0.5, 0.5327], ["N", 0.6667, 0.8333, 0.5327], ["N", 0.5, 0.0, 0.5327], ["N", 0.6667, 0.3333, 0.5327], ["N", 0.8333, 0.6667, 0.5327], ["N", 0.8333, 0.1667, 0.5327], ["Ga", 0.0, 0.5, 0.4907], ["Ga", 0.1667, 0.8333, 0.4907], ["Ga", 0.0, 0.0, 0.4907], ["Ga", 0.1667, 0.3333, 0.4907], ["Ga", 0.3333, 0.6667, 0.4907], ["Ga", 0.3333, 0.1667, 0.4907], ["Ga", 0.5, 0.5, 0.4907], ["Ga", 0.6667, 0.8333, 0.4907], ["Ga", 0.5, 0.0, 0.4907], ["Ga", 0.6667, 0.3333, 0.4907], ["Ga", 0.8333, 0.6667, 0.4907], ["Ga", 0.8333, 0.1667, 0.4907], ["N", 0.1667, 0.6667, 0.477], ["N", 0.3333, 1.0, 0.477], ["N", 0.1667, 0.1667, 0.477], ["N", 0.3333, 0.5, 0.477], ["N", 0.5, 0.8333, 0.477], ["N", 0.5, 0.3333, 0.477], ["N", 0.6667, 0.6667, 0.477], ["N", 0.8333, 1.0, 0.477], ["N", 0.6667, 0.1667, 0.477], ["N", 0.8333, 0.5, 0.477], ["N", 0.0, 0.8333, 0.477], ["N", 1.0, 0.3333, 0.477], ["Ga", 0.1667, 0.6667, 0.4349], ["Ga", 0.3333, 1.0, 0.4349], ["Ga", 0.1667, 0.1667, 0.4349], ["Ga", 0.3333, 0.5, 0.4349], ["Ga", 0.5, 0.8333, 0.4349], ["Ga", 0.5, 0.3333, 0.4349], ["Ga", 0.6667, 0.6667, 0.4349], ["Ga", 0.8333, 1.0, 0.4349], ["Ga", 0.6667, 0.1667, 0.4349], ["Ga", 0.8333, 0.5, 0.4349], ["Ga", 0.0, 0.8333, 0.4349], ["Ga", 1.0, 0.3333, 0.4349], ["N", 0.0, 0.5, 0.4212], ["N", 0.1667, 0.8333, 0.4212], ["N", 0.0, 0.0, 0.4212], ["N", 0.1667, 0.3333, 0.4212], ["N", 0.3333, 0.6667, 0.4212], ["N", 0.3333, 0.1667, 0.4212], ["N", 0.5, 0.5, 0.4212], ["N", 0.6667, 0.8333, 0.4212], ["N", 0.5, 0.0, 0.4212], ["N", 0.6667, 0.3333, 0.4212], ["N", 0.8333, 0.6667, 0.4212], ["N", 0.8333, 0.1667, 0.4212], ["Ga", 0.0, 0.5, 0.3792], ["Ga", 0.1667, 0.8333, 0.3792], ["Ga", 0.0, 0.0, 0.3792], ["Ga", 0.1667, 0.3333, 0.3792], ["Ga", 0.3333, 0.6667, 0.3792], ["Ga", 0.3333, 0.1667, 0.3792], ["Ga", 0.5, 0.5, 0.3792], ["Ga", 0.6667, 0.8333, 0.3792], ["Ga", 0.5, 0.0, 0.3792], ["Ga", 0.6667, 0.3333, 0.3792], ["Ga", 0.8333, 0.6667, 0.3792], ["Ga", 0.8333, 0.1667, 0.3792], ["N", 0.1667, 0.6667, 0.3655], ["N", 0.3333, 1.0, 0.3655], ["N", 0.1667, 0.1667, 0.3655], ["N", 0.3333, 0.5, 0.3655], ["N", 0.5, 0.8333, 0.3655], ["N", 0.5, 0.3333, 0.3655], ["N", 0.6667, 0.6667, 0.3655], ["N", 0.8333, 1.0, 0.3655], ["N", 0.6667, 0.1667, 0.3655], ["N", 0.8333, 0.5, 0.3655], ["N", 0.0, 0.8333, 0.3655], ["N", 1.0, 0.3333, 0.3655], ["H", 0.3333, 1.0, 0.3436], ["H", 0.1667, 0.1667, 0.3436], ["H", 0.3333, 0.5, 0.3436], ["H", 0.5, 0.8333, 0.3436], ["H", 0.6667, 0.6667, 0.3436], ["H", 0.6667, 0.1667, 0.3436], ["H", 0.8333, 0.5, 0.3436], ["H", 0.0, 0.8333, 0.3436], ["H", 1.0, 0.3333, 0.3436], ["Ga", 0.0032, 0.5034, 0.9985], ["Ga", 0.1662, 0.8341, 1.0], ["Ga", 0.9988, 0.0011, 0.0024], ["Ga", 0.1648, 0.3356, 0.0012], ["Ga", 0.3349, 0.6677, 0.0009], ["Ga", 0.3329, 0.1674, 0.9997], ["Ga", 0.5009, 0.5001, 0.0008], ["Ga", 0.6747, 0.8316, 1.0], ["Ga", 0.5027, 0.0011, 0.0041], ["Ga", 0.6674, 0.3318, 0.9985], ["Ga", 0.8353, 0.6663, 0.9976], ["Ga", 0.8312, 0.1643, 0.0023], ["N", 0.1681, 0.6694, 0.0141], ["N", 0.3339, 0.0019, 0.0143], ["N", 0.167, 0.1692, 0.0142], ["N", 0.3323, 0.5004, 0.0139], ["N", 0.5074, 0.834, 0.0141], ["N", 0.5013, 0.332, 0.013], ["N", 0.6691, 0.6626, 0.0141], ["N", 0.8342, 1.0, 0.0153], ["N", 0.6667, 0.1687, 0.0152], ["N", 0.8337, 0.4975, 0.0127], ["N", 0.0004, 0.8343, 0.0132], ["N", 0.9981, 0.3335, 0.0139], ["Ga", 0.1664, 0.6668, 0.0556], ["Ga", 0.3326, 0.0004, 0.056], ["Ga", 0.167, 0.1673, 0.056], ["Ga", 0.3332, 0.5002, 0.0558], ["Ga", 0.5015, 0.8329, 0.056], ["Ga", 0.5007, 0.333, 0.0552], ["Ga", 0.6678, 0.6661, 0.0556], ["Ga", 0.8329, 0.9996, 0.0565], ["Ga", 0.667, 0.168, 0.0565], ["Ga", 0.8334, 0.4995, 0.0548], ["Ga", 0.9995, 0.8325, 0.0554], ["Ga", 0.9999, 0.334, 0.0557], ["N", 0.0, 0.5, 0.0695], ["N", 0.1667, 0.8333, 0.0695], ["N", 0.0, 0.0, 0.0695], ["N", 0.1667, 0.3333, 0.0695], ["N", 0.3333, 0.6667, 0.0695], ["N", 0.3333, 0.1667, 0.0695], ["N", 0.5, 0.5, 0.0695], ["N", 0.6667, 0.8333, 0.0695], ["N", 0.5, 0.0, 0.0695], ["N", 0.6667, 0.3333, 0.0695], ["N", 0.8333, 0.6667, 0.0695], ["N", 0.8333, 0.1667, 0.0695], ["Ga", 0.0, 0.5, 0.1115], ["Ga", 0.1667, 0.8333, 0.1115], ["Ga", 0.0, 0.0, 0.1115], ["Ga", 0.1667, 0.3333, 0.1115], ["Ga", 0.3333, 0.6667, 0.1115], ["Ga", 0.3333, 0.1667, 0.1115], ["Ga", 0.5, 0.5, 0.1115], ["Ga", 0.6667, 0.8333, 0.1115], ["Ga", 0.5, 0.0, 0.1115], ["Ga", 0.6667, 0.3333, 0.1115], ["Ga", 0.8333, 0.6667, 0.1115], ["Ga", 0.8333, 0.1667, 0.1115], ["N", 0.1667, 0.6667, 0.1252], ["N", 0.3333, 1.0, 0.1252], ["N", 0.1667, 0.1667, 0.1252], ["N", 0.3333, 0.5, 0.1252], ["N", 0.5, 0.8333, 0.1252], ["N", 0.5, 0.3333, 0.1252], ["N", 0.6667, 0.6667, 0.1252], ["N", 0.8333, 1.0, 0.1252], ["N", 0.6667, 0.1667, 0.1252], ["N", 0.8333, 0.5, 0.1252], ["N", 0.0, 0.8333, 0.1252], ["N", 1.0, 0.3333, 0.1252], ["Ga", 0.1667, 0.6667, 0.1672], ["Ga", 0.3333, 1.0, 0.1672], ["Ga", 0.1667, 0.1667, 0.1672], ["Ga", 0.3333, 0.5, 0.1672], ["Ga", 0.5, 0.8333, 0.1672], ["Ga", 0.5, 0.3333, 0.1672], ["Ga", 0.6667, 0.6667, 0.1672], ["Ga", 0.8333, 1.0, 0.1672], ["Ga", 0.6667, 0.1667, 0.1672], ["Ga", 0.8333, 0.5, 0.1672], ["Ga", 0.0, 0.8333, 0.1672], ["Ga", 1.0, 0.3333, 0.1672], ["N", 0.0, 0.5, 0.181], ["N", 0.1667, 0.8333, 0.181], ["N", 0.0, 0.0, 0.181], ["N", 0.1667, 0.3333, 0.181], ["N", 0.3333, 0.6667, 0.181], ["N", 0.3333, 0.1667, 0.181], ["N", 0.5, 0.5, 0.181], ["N", 0.6667, 0.8333, 0.181], ["N", 0.5, 0.0, 0.181], ["N", 0.6667, 0.3333, 0.181], ["N", 0.8333, 0.6667, 0.181], ["N", 0.8333, 0.1667, 0.181], ["Ga", 0.0, 0.5, 0.223], ["Ga", 0.1667, 0.8333, 0.223], ["Ga", 0.0, 0.0, 0.223], ["Ga", 0.1667, 0.3333, 0.223], ["Ga", 0.3333, 0.6667, 0.223], ["Ga", 0.3333, 0.1667, 0.223], ["Ga", 0.5, 0.5, 0.223], ["Ga", 0.6667, 0.8333, 0.223], ["Ga", 0.5, 0.0, 0.223], ["Ga", 0.6667, 0.3333, 0.223], ["Ga", 0.8333, 0.6667, 0.223], ["Ga", 0.8333, 0.1667, 0.223], ["N", 0.1667, 0.6667, 0.2367], ["N", 0.3333, 1.0, 0.2367], ["N", 0.1667, 0.1667, 0.2367], ["N", 0.3333, 0.5, 0.2367], ["N", 0.5, 0.8333, 0.2367], ["N", 0.5, 0.3333, 0.2367], ["N", 0.6667, 0.6667, 0.2367], ["N", 0.8333, 1.0, 0.2367], ["N", 0.6667, 0.1667, 0.2367], ["N", 0.8333, 0.5, 0.2367], ["N", 0.0, 0.8333, 0.2367], ["N", 1.0, 0.3333, 0.2367], ["H", 0.3333, 1.0, 0.2586], ["H", 0.1667, 0.1667, 0.2586], ["H", 0.3333, 0.5, 0.2586], ["H", 0.5, 0.8333, 0.2586], ["H", 0.6667, 0.6667, 0.2586], ["H", 0.6667, 0.1667, 0.2586], ["H", 0.8333, 0.5, 0.2586], ["H", 0.0, 0.8333, 0.2586], ["H", 1.0, 0.3333, 0.2586], ["O", 0.8513, 0.6725, 0.6399], ["O", 0.3789, 0.3919, 0.6853], ["O", 0.4804, 0.4949, 0.9626], ["O", 0.995, 0.7932, 0.7839], ["O", 0.7926, 0.1226, 0.9642], ["O", 0.3696, 0.8406, 0.6883], ["Ge", 0.5158, 0.5511, 0.6722], ["O", 0.1476, 0.3153, 0.96], ["O", 0.1072, 0.5327, 0.8673], ["O", 0.4394, 0.3999, 0.9058], ["Ge", 0.7571, 0.9342, 0.7993], ["O", 0.9222, 0.5835, 0.8372], ["Ge", 0.6223, 0.116, 0.8199], ["O", 0.3421, 0.1854, 0.6403], ["O", 0.3126, 0.4594, 0.8405], ["Ge", 0.2604, 0.5899, 0.847], ["Ge", 0.2661, 0.2594, 0.6626], ["O", 0.5058, 0.0059, 0.6428], ["Ge", 0.3444, 0.8467, 0.9507], ["Ge", 0.668, 0.1461, 0.9469], ["Ge", 0.8825, 0.6683, 0.9267], ["O", 0.1181, 0.3629, 0.6943], ["O", 0.4403, 0.0424, 0.8221], ["O", 0.5, 0.0126, 0.7375], ["O", 0.2466, 0.6754, 0.818], ["O", 0.0149, 0.5205, 0.645], ["O", 0.0236, 0.3647, 0.7494], ["O", 0.5686, 0.5775, 0.7502], ["O", 0.8704, 0.005, 0.829], ["Ge", 0.6977, 0.6621, 0.7238], ["O", 0.9428, 0.3146, 0.9164], ["O", 0.9008, 0.6454, 0.9627], ["O", 0.5371, 0.5026, 0.6386], ["O", 0.9567, 0.5171, 0.708], ["O", 0.6273, 0.8126, 0.6417], ["O", 0.2491, 0.3179, 0.7446], ["Sm", 0.5988, 0.3218, 0.901], ["O", 0.7301, 0.2564, 0.7401], ["Ge", 0.1643, 0.1693, 0.946], ["Ge", 0.8964, 0.4074, 0.7369], ["O", 0.7844, 0.9846, 0.9148], ["O", 0.2378, 0.6699, 0.7282], ["O", 0.7406, 0.8064, 0.9652], ["Ge", 0.2932, 0.3965, 0.8044], ["O", 0.1559, 0.2996, 0.6414], ["Sm", 0.0152, 0.9245, 0.734], ["O", 0.5185, 0.8031, 0.7522], ["O", 0.1729, 0.8215, 0.8581], ["O", 0.8363, 0.6502, 0.7396], ["Ge", 0.8634, 0.6275, 0.7761], ["Ge", 0.5236, 0.6776, 0.7722], ["O", 0.7352, 0.2958, 0.8136], ["Ge", 0.3246, 0.8563, 0.7326], ["Sm", 0.8486, 0.1465, 0.8835], ["Ge", 0.6694, 0.1458, 0.6619], ["O", 0.393, 0.3231, 0.7943], ["O", 0.6616, 0.2952, 0.9588], ["Ge", 0.3762, 0.6726, 0.9073], ["O", 0.6272, 0.7547, 0.8033], ["Ge", 0.9794, 0.8337, 0.6545], ["O", 0.5407, 0.1825, 0.6889], ["O", 0.1638, 0.1162, 0.6844], ["Ge", 0.85, 0.9184, 0.9387], ["Sm", 0.82, 0.4779, 0.6692], ["O", 0.2009, 0.0632, 0.7685], ["Ge", 0.0415, 0.6512, 0.866], ["Sm", 0.3104, 0.005, 0.6737], ["Sm", 0.2074, 0.925, 0.8068], ["Sm", 0.9497, 0.1503, 0.6707], ["Ge", 0.3284, 0.231, 0.761], ["O", 0.3587, 0.8241, 0.9138], ["O", 0.3498, 0.5477, 0.7833], ["O", 0.7658, 0.8368, 0.7179], ["O", 0.1435, 0.8576, 0.6409], ["O", 0.6596, 0.5603, 0.6924], ["O", 0.2001, 0.8545, 0.9608], ["O", 0.9804, 0.8129, 0.6904], ["O", 0.9219, 0.8364, 0.918], ["O", 0.4739, 0.6721, 0.6863], ["O", 0.3428, 0.7025, 0.6424], ["Ge", 0.5563, 0.1833, 0.726], ["O", 0.3982, 0.1451, 0.8844], ["O", 0.9297, 0.5114, 0.7692], ["O", 0.6387, 0.1368, 0.9104], ["O", 0.3949, 0.7094, 0.87], ["O", 0.0674, 0.5144, 0.962], ["O", 0.6505, 0.9895, 0.6841], ["O", 0.9604, 0.6148, 0.9005], ["O", 0.0532, 0.2255, 0.8595], ["O", 0.6755, 0.2973, 0.6407], ["O", 0.6747, 0.0359, 0.7937], ["O", 0.272, 0.8343, 0.77], ["Sm", 0.1739, 0.6017, 0.7733], ["O", 0.4809, 0.2691, 0.7428], ["Ge", 0.0868, 0.4142, 0.9364], ["O", 0.6999, 0.5542, 0.9203], ["Ge", 0.7487, 0.45, 0.8285], ["O", 0.6507, 0.0738, 0.8547], ["O", 0.1738, 0.0957, 0.8322], ["O", 0.7218, 0.5356, 0.7991], ["O", 0.5373, 0.6933, 0.9167], ["O", 0.9633, 0.973, 0.64], ["Ge", 0.0962, 0.2852, 0.7275], ["Ge", 0.5362, 0.5421, 0.9283], ["Ge", 0.5061, 0.8313, 0.6648], ["O", 0.2403, 0.506, 0.915], ["O", 0.9631, 0.1124, 0.721], ["O", 0.7938, 0.129, 0.6373], ["O", 0.125, 0.1581, 0.9108], ["O", 0.0042, 0.0284, 0.9617], ["O", 0.5008, 0.0033, 0.9625], ["Ge", 0.0464, 0.1425, 0.8273], ["O", 0.8536, 0.9665, 0.7687], ["O", 0.8169, 0.262, 0.6837], ["Sm", 0.4158, 0.9677, 0.8711], ["O", 0.1114, 0.2807, 0.8008], ["Sm", 0.2707, 0.2484, 0.8748], ["Sm", 0.1921, 0.5918, 0.6813], ["Sm", 0.7079, 0.9949, 0.7345], ["O", 0.3066, 0.1686, 0.9605], ["O", 0.2341, 0.9388, 0.7191], ["O", 0.3636, 0.7081, 0.9622], ["O", 0.6435, 0.4056, 0.8578]]}, "definitions": "The barrier for holes is the channel's valence edge less the insulator's, and that for electrons is the insulator's conduction edge less the channel's. By our own rule, the glass's valence edge passes over one filled level for every 20 anions, which in oxides usually puts it 0.2 to 0.7 eV under the highest, and with nitrogen can put it further. Its conduction edge passes over up to as many empty levels that are spread over fewer than ten atoms.", "run_times": ["r²SCAN and HSE06 on the channel's crystal in our DFT code (4 atoms): 11 s on 16 vCPUs (Intel Xeon).", "melt, quench and vibrations of the glass with PET-MAD, 6 runs (114 atoms): 2,715 to 2,934 s each on 4 vCPUs (AMD EPYC).", "r²SCAN relaxation of the glass in our DFT code, 6 runs (114 atoms): 329 to 1,053 s each on 16 vCPUs (Intel Xeon).", "levels of the glass in our DFT code, once with HSE06 and twice with dielectric-dependent PBE0, 6 runs (114 atoms): 584 to 788 s each on 16 vCPUs (Intel Xeon).", "melt and quench of the insulator on the channel with PET-MAD, 10 runs (291 atoms): 1,338 to 1,993 s each on 16 vCPUs (AMD EPYC).", "r²SCAN relaxation of the stack in our DFT code, 10 runs (381 atoms): 588 to 1,429 s each on 16 vCPUs (Intel Xeon)."]}